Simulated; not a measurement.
{"formula": "SrCaAgGa", "space_group": "F-43m", "property": "optical response and colour of a metal", "method": {"name": "r²SCAN", "program": "dft", "known_error": "In our tests on 21 metals, its reflectance near 633 nm missed the measured one by 4 percentage points in the median, but by 19 to 28 in copper, TiN and AuAl₂, and in an earlier test by 38 in VN."}, "notes": ["The spectrum is that of independent particles, without local fields or spin–orbit coupling. The free electrons' damping isn't calculated, but taken as 0.1 eV. The transitions between bands are smeared by 0.1 eV, and their lifetimes, which would smooth peaks and dips, are left out.", "A reflectance is a flat surface's at normal incidence, and the colour is that of its mirror reflection in daylight. They and ε are means over polarisations. The film is free-standing and has that mean ε, and the sunlight is AM1.5G. The sphere is far smaller than the wavelength, and a value for a range is a mean over photon energy. The dip is the lowest clear local minimum from 390 to 750 nm, and its place is only rough.", "r²SCAN puts the filled d bands of Ag too high, so any transitions from them begin too low, in a true metal by some tenths of an eV.", "The lowest plasmon is taken as the first energy at which ε₁ rises through zero with an ε₂ under 2, or under 5 if that zero is sharp. The strongest peak of energy loss can lie far higher. Over 8 eV ε₁ often grazes zero, so the plasmon can be many eV wide, and another zero could have counted. Its energy hasn't been tested against measurement."], "values": {"unscreened_plasma_energy_of_free_electrons_eV": 4.79, "lowest_plasmon_eV": 10.72, "interband_onset_eV": null, "reflectance_percent": {"450 nm": 53, "550 nm": 47, "633 nm": 42, "650 nm": 43}, "permittivity_at_633_nm": {"ε1": -0.7, "ε2": 9.0}, "dip_in_reflectance": {"wavelength_nm": 630, "reflectance_percent": 42}, "interband_ε2": {"0.5 eV": 80, "0.75 eV": 22, "1 eV": 12, "1.25 eV": 7.2, "1.5 eV": 6.4, "2 eV": 9.2, "3 eV": 6.6, "5 eV": 5.7}, "plasmonic_quality_−ε1/ε2_at_633_nm": 0.08, "colour_CIELAB": {"L*": 74, "a*": -4, "b*": -6, "C*": 7}, "sunlight_absorbed_by_an_opaque_piece_percent": 37, "daylight_through_a_10_nm_film_percent": 38, "absorption_of_a_small_sphere_in_water_um2_per_um3": {"400 to 700 nm": 29, "700 to 1350 nm": 11}, "mean_interband_ε2_from_800_to_2500_nm": 19}, "structure": {"cell": {"a": 7.569}, "sites": [["Sr", "4a", 0, 0, 0], ["Ca", "4b", 0.5, 0.5, 0.5], ["Ag", "4c", 0.25, 0.25, 0.25], ["Ga", "4d", 0.75, 0.75, 0.75]], "relaxed_in": "r²SCAN", "starting_structure": "a calculated one from the Alexandria database"}, "ground_state": {"method": "r²SCAN", "program": "dft", "energy_above_hull_meV_per_atom": 92, "magnetic_order": "none"}, "notes_on_the_results": {"notes": ["The mean ε₁ first rises through zero at 4.23 eV, but with an ε₂ of 2.5 that is too damped to count as a plasmon. With such a loss a zero counts only if its width is under a fifth of its energy, and this one's width is 0.85 eV. The lowest zero that is sharp, or has little loss, is the plasmon at 10.72 eV.", "Up to 8 eV, the mean ε₂ of the transitions between bands has local peaks of 12 at 2.3 eV, 5.9 at 5.0 eV and 3.7 at 6.1 eV. It is already over 1 at 0.3 eV, the lowest energy that is looked at, so no onset is given. A clear window, in which it stays under 1 just above the plasmon, is looked for only where the plasmon lies under 5 eV.", "Between 0.5 and 5 eV, a small sphere of it in water absorbs with its most prominent peak at 3.68 eV, where its cross-section for each volume is 102 μm² per μm³ and ε is −2.4 + 3.5i. The sphere's plasmon needs ε₁ near −3.5 and a small ε₂."]}, "run_times": {"this_property": ["r²SCAN single point with independent-particle optics (4 atoms, 8×8×8 k-mesh, 68 bands, k·p interpolation between the k-points): 35 s on 4 vCPUs (Intel Xeon)."]}}